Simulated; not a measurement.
{"step": "a step that breaks O152–Hf222, O153–Hf222, Hf184–O233, Hf184–O235, Hf223–H265, Hf226–O233, O240–Hf263 and H264–H265 and forms O153–H265, O164–Hf228, Hf187–O232, O193–Hf222, Hf222–O234, Hf222–O239, Hf223–H264 and Hf228–O247, which the search gave in place of Ga–O + H₂ → Ga–H + H–O", "site": "one of the stack's own Ga–O bonds", "place": "0.0 Å into the GaN from interface 1, the Ga face, (0001), of GaN under HfO₂", "stack": "HfO₂ on GaN(0001)", "model": "The clean cell has 263 atoms and is 11.5 × 11.5 Å in the plane. It repeats 13 Å of GaN and 10 Å of amorphous HfO₂, with no vacuum. The cell is a periodic stack of 13 Å of GaN(0001), at its own r²SCAN lattice in the plane, and 10 Å of amorphous HfO₂, of about 9.7 g/cm³. The channel's two faces have 14 Ga–O, 12 N–Hf, 3 N–H and 1 Ga–H bonds. The film has just enough oxygen to close every shell. The learned potentials NEP89 and PET-MAD melted the film and cooled it over about 110 ps, with restraints that kept the faces' chosen bonds, the layers and a small dipole, and kept it from crystallising. It was chosen from several such quenches for a clean gap and a weak field in the channel, in r²SCAN. r²SCAN made and undid 12 defects in it, to let it settle, and relaxed its atoms and its period. A real interface has many local structures, and this is only one model.", "method": "Plane-wave PAW DFT in our DFT code, with waves that fade out about a cutoff of 510 eV and end at 561, the one k-point (¼, ¼, ¼) and 0.01 eV of Gaussian smearing. A model of springs sketched routes for this step, with its possible partners and the sides from which they meet. A learned potential followed those, and proposed 2 routes. The meta-GGA r²SCAN took a single point at each one's top, and relaxed the ends of each, with all atoms free in a fixed lattice. It ran a climbing-image nudged elastic band of five inner images on 1 of them. The screened hybrid HSE06 then relaxed that route's ends and band again. The values in the double range-separated hybrid HISS are single points on HSE06's structures. The values in r²SCAN+rVV10 and the GGA RPBE are single points on r²SCAN's structures. The periodic images of each stage's fitted dipole are removed by this study's own model of layered dielectrics. Every functional's start, top and end were solved with a search for lower electronic states. This is one step at one site of one model, and another mechanism can be lower. The energies have no vibrations, tunnelling or temperature.", "known_errors": "Against 10 measured activation energies of H₂'s reaction with dangling bonds and of the H's loss, with zero-point terms, HSE06 was 0.35 eV off on average (16% of their size). That missed our marks, but beat predicting no change between like cases. The others' mean misses were: HISS 0.36 eV (17%), r²SCAN 0.39 eV (18%). At the Si and Ge of a channel, its barriers counted from H₂ in the gas were on average 0.33 eV too low (21%), and its energies to free an H atom 0.48 eV too high (18%). Some of the measured barriers count from H₂ dissolved in the oxide, which could move that first error by 0.1 eV (6%) either way. Those are all in Si, SiGe, SiC or SiO₂, and no other material's, passivant's or step's energy was checked. In 162 cases drawn at random, a wider search from another seed found a top over 0.1 eV lower in r²SCAN for 11, by up to 1.05 eV (65% of its barrier). In 124 cases, VASP's r²SCAN barrier on the same structures differed by 0.01 eV on average (0.9%).", "notes": ["The path was begun for the named step, so a more direct one between these ends can be much lower.", "In HSE06 and r²SCAN no part of the molecule ends on the bond's own Ga138.", "In HSE06 and r²SCAN an atom over 5 Å away moves by over 0.4 Å between the ends, so the energies may include a change in the stack itself.", "In HSE06 and r²SCAN the top is that of the reactants' approach, and H264–H265 breaks between later images, so no rates are given.", "The two paths differ in whether Hf187–O232 changes, so some of the functionals' spread may come from that."], "conventions": "The reaction energy is the end's less the start's. Each is this route's own local minimum, with the reactants or the products side by side, and their lowest form can lie well under it. Atoms keep their numbers in the clean stack, but for added ones and the site's own H, which follow those, and z runs across the layers. Each near atom is given in one periodic image, so a bond may cross the cell's edge. An IAO charge is an atom's charge in our DFT code's intrinsic atomic orbitals.", "bonds_in_HSE06": {"broken": ["O152–Hf222", "O153–Hf222", "Hf184–O233", "Hf184–O235", "Hf223–H265", "Hf226–O233", "O240–Hf263", "H264–H265"], "formed": ["O153–H265", "O164–Hf228", "Hf187–O232", "O193–Hf222", "Hf222–O234", "Hf222–O239", "Hf223–H264", "Hf228–O247"]}, "barrier_eV": {"HSE06": 0.08, "HISS": 0.08, "r²SCAN": 0.07, "r²SCAN+rVV10": 0.08, "RPBE": 0.07}, "reverse_barrier_eV": {"HSE06": 0.3, "HISS": 0.26, "r²SCAN": 0.17, "r²SCAN+rVV10": 0.17, "RPBE": 0.09}, "reaction_energy_eV": {"HSE06": -0.22, "HISS": -0.19, "r²SCAN": -0.1, "r²SCAN+rVV10": -0.1, "RPBE": -0.02}, "eV over the neutral site alone and H₂ in the gas": {"start": {"HSE06": 1.06, "HISS": 1.02, "r²SCAN": 0.98, "r²SCAN+rVV10": 0.85, "RPBE": 1.46}, "top": {"HSE06": 1.14, "HISS": 1.09, "r²SCAN": 1.05, "r²SCAN+rVV10": 0.92, "RPBE": 1.53}, "end": {"HSE06": 0.84, "HISS": 0.83, "r²SCAN": 0.88, "r²SCAN+rVV10": 0.75, "RPBE": 1.44}}, "agreement_of_the_functionals": {"spread_of_the_barrier": "0.01 eV, or 12% of HSE06's barrier", "all_give_the_reaction_energy_one_sign": true}, "paths": {"HSE06": {"distance_along_it_angstrom": [0.0, 0.94, 1.97, 3.01, 4.11, 5.22, 6.3], "uncorrected_energy_eV": [0.0, 0.08, 0.03, 0.02, -0.07, -0.13, -0.21], "lengths_angstrom": {"Ga138–H264": [2.58, 2.98, 2.81, 2.81, 2.77, 2.54, 2.33], "O152–Hf222": [2.54, 2.49, 2.74, 3.37, 3.67, 3.69, 3.66], "O153–Hf222": [2.12, 2.09, 2.18, 2.92, 3.29, 3.38, 3.34], "O153–H265": [2.61, 2.23, 1.86, 1.77, 1.75, 1.02, 0.99], "O164–Hf228": [3.22, 3.27, 3.08, 2.63, 2.54, 2.57, 2.7], "Hf184–O233": [2.35, 2.36, 2.36, 2.38, 2.78, 2.9, 2.86], "Hf184–O235": [2.38, 2.44, 2.36, 2.27, 2.27, 2.37, 3.02], "Hf187–O232": [2.89, 2.9, 2.87, 2.77, 2.58, 2.53, 2.5], "O193–Hf222": [3.0, 3.06, 2.75, 2.13, 2.09, 2.09, 2.11], "Hf222–O234": [3.17, 3.18, 3.1, 2.82, 2.51, 2.45, 2.33], "Hf222–O239": [3.56, 3.61, 3.42, 2.74, 2.3, 2.27, 2.28], "Hf223–H264": [2.44, 2.82, 2.3, 2.2, 2.17, 1.91, 1.94], "Hf223–H265": [2.38, 2.52, 2.37, 2.34, 2.34, 2.71, 2.71], "Hf226–O233": [2.69, 2.69, 2.73, 2.8, 3.23, 3.29, 3.36], "Hf228–O247": [2.98, 3.03, 2.83, 2.63, 2.62, 2.57, 2.51], "O240–Hf263": [2.57, 2.56, 2.61, 2.7, 2.83, 2.86, 2.89], "H264–H265": [0.75, 0.74, 0.75, 0.76, 0.76, 1.21, 1.79]}}, "r²SCAN": {"distance_along_it_angstrom": [0.0, 0.91, 1.89, 3.0, 4.02, 5.13, 6.27], "uncorrected_energy_eV": [0.0, 0.07, 0.02, 0.04, -0.03, -0.01, -0.09], "lengths_angstrom": {"Ga138–H264": [2.56, 2.97, 2.81, 2.8, 2.76, 2.54, 2.33], "O152–Hf222": [2.56, 2.51, 2.73, 3.4, 3.65, 3.68, 3.64], "O153–Hf222": [2.12, 2.1, 2.18, 2.94, 3.25, 3.35, 3.31], "O153–H265": [2.62, 2.26, 1.88, 1.79, 1.78, 1.05, 0.99], "O164–Hf228": [3.16, 3.22, 3.03, 2.56, 2.51, 2.55, 2.66], "Hf184–O233": [2.34, 2.34, 2.35, 2.38, 2.77, 2.9, 2.84], "Hf184–O235": [2.37, 2.42, 2.35, 2.27, 2.27, 2.37, 3.02], "O193–Hf222": [2.99, 3.05, 2.76, 2.14, 2.1, 2.1, 2.12], "Hf222–O234": [3.18, 3.19, 3.11, 2.81, 2.52, 2.46, 2.33], "Hf222–O239": [3.54, 3.58, 3.41, 2.68, 2.32, 2.29, 2.29], "Hf223–H264": [2.42, 2.77, 2.3, 2.19, 2.18, 1.91, 1.94], "Hf223–H265": [2.38, 2.47, 2.35, 2.32, 2.33, 2.69, 2.72], "Hf226–O233": [2.65, 2.64, 2.71, 2.8, 3.24, 3.31, 3.38], "Hf228–O247": [2.92, 2.98, 2.78, 2.58, 2.59, 2.53, 2.49], "O240–Hf263": [2.54, 2.53, 2.59, 2.69, 2.81, 2.83, 2.9], "H264–H265": [0.75, 0.74, 0.75, 0.76, 0.76, 1.16, 1.81]}}}, "hydrogen's_vibrations_in_r²SCAN": {"moving_atoms_with_all_others_held": ["H264", "H265"], "harmonic_modes_per_cm": {"start": [412, 529, 573, 798, 888, 4303], "top": ["254i", 374, 564, 594, 888, 4364], "end": [849, 955, 1077, 1190, 1441, 3060], "H₂ in the gas": [4437]}, "zero_point_energy_to_add_eV": {"barrier": {"H": -0.045, "D": -0.032}, "top_over_H₂_in_the_gas": {"H": 0.15, "D": 0.1}, "reverse_barrier": {"H": -0.111, "D": -0.078}, "reaction_energy": {"H": 0.066, "D": 0.047}}}, "electrons_in_HSE06": {"gap of GaN, eV": 3.21, "start": {"iao_charges": {"H264": 0.03, "H265": 0.02, "Ga138": 0.89, "O153": -0.77}}, "top": {"iao_charges": {"H264": 0.08, "H265": -0.04, "Ga138": 0.89, "O153": -0.76}}, "end": {"iao_charges": {"H264": -0.27, "H265": 0.38, "Ga138": 0.91, "O153": -0.72}, "localised orbitals over the valence edge of GaN": [{"eV": 0.27, "spin": "both", "filling": 1.0, "largest_shares": {"H264": 0.38, "N121": 0.1, "O152": 0.06}}]}}, "ends_in_HSE06": {"start": [{"atom": "H264", "bonds_angstrom": {"H265": 0.746}}, {"atom": "H265", "bonds_angstrom": {"H264": 0.746, "Hf223": 2.384}, "bond_angles_degrees": [85.1]}, {"atom": "Ga138", "bonds_angstrom": {"N123": 1.905, "O153": 1.933, "N124": 1.939, "N133": 1.963}, "bond_angles_degrees": [95.8, 100.6, 108.2, 113.8, 114.4, 123.4]}, {"atom": "O153", "bonds_angstrom": {"Ga138": 1.933, "Hf204": 2.082, "Hf222": 2.12}, "bond_angles_degrees": [103.3, 111.3, 145.1]}], "end": [{"atom": "H264", "bonds_angstrom": {"Hf223": 1.939}}, {"atom": "H265", "bonds_angstrom": {"O153": 0.987}}, {"atom": "Ga138", "bonds_angstrom": {"O153": 1.87, "N123": 1.918, "N133": 1.934, "N124": 1.96}, "bond_angles_degrees": [95.2, 97.9, 109.8, 112.8, 118.8, 119.6]}, {"atom": "O153", "bonds_angstrom": {"H265": 0.987, "Ga138": 1.87, "Hf204": 2.056}, "bond_angles_degrees": [111.0, 112.8, 124.2]}]}, "near_atoms_in_HSE06_angstrom": {"start": {"H265": [-0.36, -0.12, 0.28], "H264": [0.36, 0.09, 0.33], "O163": [-1.26, -1.79, -0.2], "O153": [1.92, 1.11, -0.06], "N133": [-0.6, 0.61, -2.34], "Ga138": [1.25, 1.07, -1.88], "Hf223": [0.45, -2.26, 0.97], "Ga148": [-1.06, -1.24, -1.97], "O241": [-0.22, 1.84, 1.73], "O235": [1.29, -0.8, 2.24], "O152": [2.25, -1.8, 0.01], "O164": [-2.4, 1.99, 0.07], "O247": [-2.62, -0.14, 2.0], "Hf204": [1.36, 2.87, 0.91], "Hf222": [3.16, 0.15, 1.36], "Ga137": [2.14, -1.95, -1.89], "Hf185": [0.5, 0.76, 3.35], "N121": [0.35, -2.46, -2.46], "N123": [2.54, -0.18, -2.52], "O179": [2.22, 1.71, 2.44], "N124": [1.58, 2.91, -2.42], "Ga118": [-0.61, 0.62, -4.36], "O156": [4.59, 0.02, -0.06], "Ga141": [4.3, 0.32, -1.88], "O157": [3.19, 3.68, 0.07], "O234": [2.22, 0.16, 4.39], "Hf184": [2.31, -1.96, 4.05], "Ga108": [2.51, -0.17, -4.46], "N93": [1.16, 1.12, -5.02], "O232": [-4.23, 2.04, 2.55], "Hf228": [-5.25, 0.89, 1.07], "O193": [-5.68, -0.13, 2.75], "O239": [4.46, 1.67, 4.31], "O233": [1.93, -1.5, 6.33], "Hf187": [-3.83, 4.67, 3.67], "O240": [-1.28, 3.44, 6.13], "Hf226": [4.12, -3.04, 6.61], "Hf263": [-3.78, 3.39, 6.71]}, "top, those over 0.1 Å from the start": {"H265": [0.0, 0.0, 0.0], "H264": [-0.36, 0.38, 0.52]}, "end, those over 0.1 Å from the start": {"H265": [1.41, 0.41, 0.35], "H264": [0.76, -0.87, -0.71], "O163": [-1.28, -1.58, -0.11], "O153": [1.64, 1.23, -0.16], "N133": [-0.68, 0.64, -2.4], "Ga138": [1.16, 1.05, -1.96], "Hf223": [0.56, -2.13, 0.75], "O235": [1.29, -0.55, 1.74], "O152": [2.47, -2.23, -0.07], "O164": [-2.6, 1.93, 0.12], "O247": [-2.9, -0.03, 2.02], "Hf222": [3.79, 0.31, 2.22], "Hf185": [0.58, 0.65, 3.19], "O179": [2.33, 1.8, 2.42], "O156": [4.56, 0.21, 0.23], "Ga141": [4.26, 0.32, -1.66], "O157": [3.23, 3.58, 0.07], "O234": [2.37, -0.18, 4.0], "Hf184": [2.35, -2.31, 3.95], "O232": [-4.12, 2.19, 2.72], "Hf228": [-4.96, 1.02, 1.05], "O239": [4.28, 1.39, 4.17], "O233": [1.73, -0.94, 6.39], "Hf187": [-3.9, 4.48, 3.7], "O240": [-0.99, 3.49, 6.09], "Hf226": [4.19, -3.22, 6.68], "Hf263": [-3.79, 3.31, 6.8]}}, "run_times": ["r²SCAN relaxation in our DFT code (263 atoms): 176 s on 16 vCPUs (AMD EPYC).", "r²SCAN single point with a search for lower states in our DFT code, 4 runs (263 to 265 atoms): 182 to 244 s each on 32 vCPUs (AMD EPYC, Intel Xeon).", "sketches of the reaction's routes from a model of springs: 3 s on 2 vCPUs (AMD EPYC).", "searches for saddles and their ends with a learned potential, and not DFT (265 atoms): 32 s on one shared H100.", "r²SCAN single point in our DFT code, 2 runs (265 atoms): 60 to 71 s each on 16 vCPUs (AMD EPYC).", "r²SCAN relaxation of a reaction's end in our DFT code, 6 runs (265 atoms): 194 to 611 s each on 16 vCPUs (AMD EPYC, Intel Xeon, Intel Xeon 6975P-C).", "r²SCAN elastic band in our DFT code, 2 runs (265 atoms): 597 to 1,148 s each on 32 vCPUs (AMD EPYC).", "HSE06 relaxation in our DFT code (263 atoms): 33 s on one H200.", "HSE06 single point with a search for lower states in our DFT code (263 atoms): 1,140 s on 32 vCPUs (AMD EPYC).", "HSE06 relaxation of a reaction's end in our DFT code, 2 runs (265 atoms): 373 to 380 s each on 32 vCPUs (AMD EPYC, Intel Xeon).", "HSE06 elastic band in our DFT code (265 atoms): 184 s on one H100.", "HSE06 single point with a search for lower states in our DFT code, 3 runs (265 atoms): 60 to 61 s each on one H100.", "HISS single point with a search for lower states in our DFT code, 3 runs (265 atoms): 76 to 78 s each on one H100.", "HISS single point with a search for lower states in our DFT code (263 atoms): 1,463 s on 32 vCPUs (AMD EPYC).", "RPBE single point with a search for lower states in our DFT code, 3 runs (265 atoms): 100 to 109 s each on 32 vCPUs (AMD EPYC).", "RPBE single point with a search for lower states in our DFT code (263 atoms): 13 s on one H100.", "r²SCAN+rVV10 single point with a search for lower states in our DFT code, 3 runs (265 atoms): 116 to 126 s each on 32 vCPUs (AMD EPYC).", "r²SCAN+rVV10 single point with a search for lower states in our DFT code (263 atoms): 14 s on one H100.", "r²SCAN displacements of hydrogen in our DFT code, 3 runs (265 atoms): 918 to 1,111 s each on 16 vCPUs (AMD EPYC, Intel Xeon)."]}